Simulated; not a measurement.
{"formula": "Ge", "crystal": "Ge", "space_group": "Fd-3m", "property": "how much a point defect lowers the lattice thermal conductivity", "of": {"defect": "Si between the atoms", "charge": 0, "unpaired_electrons": 0, "masses_amu": {"Si": 28.1}, "1e20_per_cm3_as_percent_of_the_atoms": 0.23}, "series": ["Defects between the atoms in Ge, at a charge of 0, as scatterers of heat", "Si between the atoms in Ge, at each charge, as a scatterer of heat", "Si between the atoms in different crystals, at a charge of 0, as a scatterer of heat"], "method": {"programs": "VASP 6.6.1 for the forces, phono3py 4.13 for three-phonon scattering and the Boltzmann equation, FourPhonon 1.3 for four-phonon scattering, and our own scripts for the sum over the three lowest branches, isotope scattering (by Tamura's formula), relaxations, force constants and T-matrix", "steps": ["The defect's spin and starting structure were taken from a separate search of ours in VASP, among several structures. ", "It was relaxed in r²SCAN in supercells of 64 and 216 sites, and from r²SCAN's structure in HSE06 and in PBEsol in 64, each at that method's own lattice constants. Since one k-point can distort a defect in the small supercell, r²SCAN relaxed it there with 4 symmetric ones, and the force that one alone then leaves was taken out of the other two methods' relaxations. Its distances and stretching constants are given for the large supercell in r²SCAN, and for the small one in the other two.", "In each of those, force constants were calculated for the guest and its first neighbours, and for any far-moved or spin-bearing atoms and their neighbours, by moves of ±0.02 Å, with symmetry used for equivalent atoms. In r²SCAN's small supercell that was done for the nearest 19 atoms, out to about the second neighbours, and every method takes the outer ones' part from there. HSE06 and PBEsol take the change from the small supercell to the large one from r²SCAN. Further out, to about 11 Å, the change in the force constants comes from the defect's strain and the pure crystal's third-order constants.", "Each phonon's rate of scattering is the T-matrix's, which holds to all orders for one defect in an endless crystal (after Mingo and others, 2010). It's averaged over the defect's orientations, multiplied by the concentration, and added to the phonon's other rates. A rate that is given for a frequency is a weighted mean over the phonons within about 12% of it, each scaled to it as the fourth power (or within about 20% and as the square, for the pure crystal's). So near a sharp resonance it can be far from the rate at that very frequency. Mass and bonds interfere, so their separate parts don't add up to the whole. A resonance here is a frequency at which one scattering channel's phase shift rises through an odd multiple of π/2, where that channel scatters as strongly as it can. It may be sharp or very broad, and is counted only if the shift goes on by at least 0.1π before it falls back. The shifts are found with the crystal's spectrum smoothed over about 0.2% of its highest frequency, so a resonance that needs a sharper feature of that spectrum, such as a flat band's edge, isn't counted. In 200 tests on coarser grids of frequencies and wavevectors, 96% gave the same result within 3%. In the others the lowest resonance moved by up to 60%, or was found on only one grid.", "The pure crystal was relaxed in each method, at 0 K and with no thermal expansion. HSE06's was relaxed in r²SCAN with the hybrid's change in the forces and stress added, as found in a supercell of 64 atoms.", "Its harmonic force constants come from moving each atom by ±0.02 Å, in r²SCAN in a supercell of 216 atoms. HSE06's and PBEsol's are those, plus the method's own difference from r²SCAN in 64 atoms. Each supercell has one k-point, away from Γ, and a cutoff of 420 eV. The host's Ge has its d shell in the PAW core.", "Its third- and fourth-order constants were fitted to the forces in small, randomly shaken supercells, in r²SCAN and in PBEsol. HSE06 has no fit of its own. It takes r²SCAN's, with the third order multiplied by 1.01, the ratio of the two methods' cubic forces in one shaken supercell.", "The conductivity is the lattice's alone, with three-phonon, four-phonon and natural isotope scattering, and is a mean over directions unless one is named. Relaxation times were summed over a mesh of 29,791 wavevectors, except in the three lowest branches, which our own script summed over 6,000 distinct ones that crowd towards Γ. There the three- and four-phonon rates are interpolated, with the three-phonon ones near Γ calculated on meshes two and four times as fine. For longer waves than were calculated, both are taken to fall as the square of the frequency. What the full solution of the Boltzmann equation adds to the relaxation times' result was taken from a mesh of 9,261 wavevectors, and the tunnelling between branches was added."], "known_error": "This method missed our pass mark against measurements at 300 K. For 11 impurities that give few free carriers, r²SCAN's added thermal resistivity is typically off by a factor of 1.6, either way, where the mark was 1.5. The worst three are off by 2.5 to 3, and the conductivity itself typically by 22%. Of 21 pairs of their samples that differ clearly, 15 are in the right order. A twelfth impurity gave no result. No interstitial is in that check. The change in the force constants is cut off beyond the nearest atoms, in every method alike. Against r²SCAN's own forces for a frozen sound wave, on ten dopants, that put the bonds' part of the scattering off by about 10% in the middle of the acoustic band, and by a typical factor of 1.5 (2.7 at worst) at the lowest frequencies tested, either way. Against published calculations of 12 defects, r²SCAN's added resistivity is within 40% for nine. For three shallow dopants it's about two to four times smaller than theirs, which we haven't explained."}, "structure": {"host": {"sites_in_r²SCAN": [["Ge", "8a", 0.125, 0.125, 0.125]], "origin_choice": 2, "starting_structure": "a measured one from the Crystallography Open Database"}, "the_guest's_place_in_r²SCAN_as_fractions_of_the_cell": [0.979, 0.271, 0.994], "nearby_atoms_in_r²SCAN_in_Å_from_the_guest_with_x_along_a_and_y_in_the_plane_of_a_and_b": [["Si", 0.0, 0.0, 0.0], ["Ge", -0.64, 0.64, 2.2], ["Ge", 1.75, -1.75, -0.01], ["Ge", 2.31, 0.73, -0.79], ["Ge", -0.73, -2.31, -0.79], ["Ge", -2.08, 2.08, 0.81], ["Ge", 0.78, 2.09, -2.15], ["Ge", -2.09, -0.78, -2.15], ["Ge", -0.64, 3.45, -0.65], ["Ge", -3.45, 0.64, -0.65], ["Ge", -0.6, 0.6, -3.53], ["Ge", 2.36, -2.36, 2.27], ["Ge", 0.84, 2.02, 3.6], ["Ge", -2.01, -0.84, 3.6], ["Ge", -2.03, -3.68, 0.78], ["Ge", 3.68, 2.03, 0.78], ["Ge", 0.87, -3.71, -2.1], ["Ge", 3.71, -0.87, -2.1]]}, "notes": {"on all the methods": ["These values are for this defect alone, spread at random, with no clusters or precipitates. The higher concentrations may be far more than the crystal can dissolve.", "Spin–orbit coupling is left out.", "In r²SCAN, the added resistivity at 1e20 per cm³ changes by 2.3% without the finest mesh of wavevectors, by relaxation times, and by 9.6% if the second neighbours' own force constants come from the strain alone.", "In the small supercell, one k-point leaves a force of up to 0.19 eV/Å in r²SCAN on the structure that was relaxed with several. So the defect feels its periodic images strongly there, and the other methods' differences from r²SCAN are less sure.", "The pure crystal's band gap closes, or nearly so, at Γ in PBEsol. The supercells' k-points avoid Γ, and have a gap.", "The pure crystal's own force constants and scattering rates were calculated once beforehand, in 178 core-hours, which the runs below leave out."]}, "run_times": ["r²SCAN relaxation in VASP, 2 runs (65 to 217 atoms): 363 to 1,508 s each on 32 vCPUs (Intel Xeon).", "r²SCAN relaxation in VASP (65 atoms): 113 s on 16 vCPUs (Intel Xeon).", "r²SCAN force constants in VASP, 2 runs (65 atoms): 306 to 3,148 s each on 16 vCPUs (AMD EPYC, Intel Xeon).", "the change in the force constants, and the supercell's stability, 4 runs: 2 to 3 s each on 4 vCPUs (AMD EPYC, Intel Xeon).", "r²SCAN force constants in VASP, 7 runs (217 atoms): 1,080 to 1,858 s each on 32 vCPUs (AMD EPYC, Intel Xeon).", "the T-matrix, and the Boltzmann equation in phono3py, 3 runs: 244 to 328 s each on 16 vCPUs (Intel Xeon).", "the scattering's phase shifts, for any resonances, 3 runs: 63 to 66 s each on 16 vCPUs (AMD EPYC).", "HSE06 relaxation in VASP (65 atoms): 547 s on 16 vCPUs (Intel Xeon).", "HSE06 force constants in VASP, 2 runs (65 atoms): 3,197 to 4,563 s each on 16 vCPUs (AMD EPYC, Intel Xeon).", "PBEsol relaxation in VASP (65 atoms): 133 s on 16 vCPUs (AMD EPYC).", "PBEsol force constants in VASP (65 atoms): 654 s on 16 vCPUs (AMD EPYC)."]}